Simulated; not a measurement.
{"property": "segregation of a dopant, solute or vacancy to a planar fault", "host": "Cu", "host_structure": "fcc", "fault": "coherent twin boundary on (1 1 1)", "guest": "Ta on a site of Cu", "series": ["Guests on sites of Cu at the coherent twin boundary on (1 1 1) in fcc Cu"], "definition": "A segregation energy is that of the cell with the guest at a site, less that with it at the reference, 8.3 Å from the fault's middle. A negative one means that the fault binds the guest.", "method": "r²SCAN, with plane waves and PAW, in a fixed periodic cell of 192 sites, in which the faults lie 17 Å apart and the guest 8.8 Å from its images. The learned potential PET-MAD, which knows no charge, relaxed 15 starts, with the guest or its neighbours pushed off each site. r²SCAN relaxed every atom, from each ideal site, keeping each start's symmetry. The plane waves faded out smoothly about a cutoff of 450 eV, with Gaussian smearing of 0.2 eV, and energies are taken to zero width. It was relaxed on 4×4×1 k-points, and its energy is on 7×7×2. The DFT code's search for lower electronic states ran on each final structure, on the coarser mesh, and included magnetic ones. PBEsol and RPBE repeated the main sites as single points on r²SCAN's structures, at 360 and 360 eV. The structures were scaled by 0.997 for PBEsol and 1.027 for RPBE, which brings the pure host to that functional's own volume. There is no spin–orbit coupling, and no vibration or temperature. Neighbours are listed out to 3.08 Å, or to 1.22 times the nearest one's distance if that is more.", "known_errors": "No segregation energy has been checked directly. The changes that they imply in an intrinsic fault's energy missed their check against four measured alloys of Cu and Ag, with 5 to 10% of solute: all fell, as measured, but the median error was 75% (8 mJ/m²), and the three of Cu fell too far. Wider or longer cells, or denser k-meshes, moved the energies of ten substitutional solutes in nonmagnetic elemental metals by 0.005 eV (5%) on average, and at most by 0.02. Larger cells weren't tried in compounds. A search with three times the starts and no symmetry changed one of 13 cases drawn at random, none of them an interstitial, by over 0.01 eV. That was Ni in TiN, by 0.06, which can leave its site in several directions. A metal's expansion is an estimate, corrected by the finer mesh's stress and a guessed stiffness, and can differ by 0.05 Å from its relaxed structure's.", "segregation_energy_on_the_site_nearest_the_fault's_middle_eV": {"r2SCAN": 0.052, "PBEsol": 0.044, "RPBE": 0.044}, "agreement": "The methods agree on the sign. They span 0.008, or 17% of their mean size.", "lowest_site_near_the_fault": {"height_ang": -2.07, "segregation_energy_eV": {"r2SCAN": -0.012, "PBEsol": -0.012, "RPBE": -0.008}}, "sites": [{"height_ang": 0.0, "segregation_energy_eV": {"r2SCAN": 0.052, "PBEsol": 0.044, "RPBE": 0.044}, "r2SCAN": {"without_the_guest": {"stacking": "hexagonal", "neighbours_ang": "12 Cu at 2.530", "bader_charge_e": 0.0}, "neighbours_ang": "6 Cu at 2.582, 6 Cu at 2.605", "move_off_the_site_ang": 0.0, "bader_charge_e": 1.19, "segregation_on_the_coarser_mesh_eV": 0.072}}, {"height_ang": -2.07, "segregation_energy_eV": {"r2SCAN": -0.012, "PBEsol": -0.012, "RPBE": -0.008}, "r2SCAN": {"without_the_guest": {"stacking": "cubic", "neighbours_ang": "9 Cu at 2.528, 3 Cu at 2.532", "bader_charge_e": 0.0}, "neighbours_ang": "6 Cu at 2.582, 3 Cu at 2.594, 3 Cu at 2.600", "move_off_the_site_ang": 0.01, "bader_charge_e": 1.18, "segregation_on_the_coarser_mesh_eV": -0.001}}, {"height_ang": -4.13, "segregation_energy_eV": {"r2SCAN": -0.002}, "r2SCAN": {"without_the_guest": {"stacking": "cubic", "neighbours_ang": "12 Cu at 2.528", "bader_charge_e": 0.0}, "neighbours_ang": "6 Cu at 2.582, 6 Cu at 2.596", "move_off_the_site_ang": 0.0, "bader_charge_e": 1.18, "segregation_on_the_coarser_mesh_eV": 0.013}}, {"height_ang": -6.2, "segregation_energy_eV": {"r2SCAN": -0.004}, "r2SCAN": {"without_the_guest": {"stacking": "cubic", "neighbours_ang": "12 Cu at 2.528", "bader_charge_e": 0.0}, "neighbours_ang": "6 Cu at 2.582, 6 Cu at 2.596", "move_off_the_site_ang": 0.0, "bader_charge_e": 1.18, "segregation_on_the_coarser_mesh_eV": 0.008}}, {"height_ang": -8.26, "role": "the reference", "stands_at_eV": 0.0, "r2SCAN": {"without_the_guest": {"stacking": "cubic", "neighbours_ang": "12 Cu at 2.528", "bader_charge_e": 0.0}, "neighbours_ang": "6 Cu at 2.582, 6 Cu at 2.596", "move_off_the_site_ang": 0.0, "bader_charge_e": 1.18}}], "change_in_the_fault's_energy_for_each_percent_of_those_sites_mJ_per_m2": {"about": "It's an estimate for dilute guests spread at random, with no segregation. One part sums the energies on the 5 atomic planes of Cu nearest the fault, and is uncertain by about 0.7, from the reference alone. The other is from the fault's own stress, as each per cent changes the lattice by +0.232%, taken as alike along all axes.", "r2SCAN": 1.1, "its_parts": {"from_the_sites": 0.7, "from_the_lattice": 0.4}}, "relaxation_volume_at_the_reference_from_the_cell's_pressure_r2SCAN_ang3": 8.0, "clean_fault_r2SCAN": {"energy_mJ_per_m2": 24.3, "expansion_along_the_normal_ang": 0.01, "volume_for_each_site_ang3": 11.43}, "perfect_crystal_r2SCAN": {"space_group": "Fm-3m (225)", "unstrained_cell_to_which_the_indices_refer": {"a_ang": 3.576, "b_ang": 3.576, "c_ang": 3.576, "alpha": 90.0, "beta": 90.0, "gamma": 90.0}, "bulk_modulus_at_fixed_shape_and_sites_GPa": 162}, "structures_r2SCAN": {"about": "The atoms are those nearest the guest, in Å from it, with z along the fault's normal.", "cell_ang": [[7.585, -4.379, 0.0], [0.0, 8.759, 0.0], [0.0, 0.0, 33.043]], "at_a_height_of_0.0_ang": ["Ta 0.000 0.000 0.000", "Cu 1.309 2.226 0.000", "Cu 2.582 0.020 0.000", "Cu -1.273 -2.246 0.000", "Cu 1.273 -2.246 0.000", "Cu -2.582 0.020 0.000", "Cu -1.309 2.226 0.000", "Cu -1.292 0.746 -2.135", "Cu -1.292 0.746 2.135", "Cu 0.000 -1.492 -2.135", "Cu 0.000 -1.492 2.135", "Cu 1.292 0.746 -2.135", "Cu 1.292 0.746 2.135", "Cu -2.509 -1.448 -2.070", "Cu -2.509 -1.448 2.070", "Cu 2.509 -1.448 -2.070", "Cu 2.509 -1.448 2.070", "Cu 0.000 2.897 -2.070", "Cu 0.000 2.897 2.070", "Cu -3.778 -2.181 0.000", "Cu 0.000 4.362 0.000", "Cu 3.778 -2.181 0.000", "Cu -2.549 2.926 -2.087", "Cu -2.549 2.926 2.087", "Cu 1.260 -3.671 -2.087", "Cu 1.260 -3.671 2.087", "Cu -1.265 -0.730 -4.170", "Cu -1.265 -0.730 4.170", "Cu 0.000 1.460 -4.170", "Cu 0.000 1.460 4.170"], "at_the_reference": ["Ta 0.000 0.000 0.000", "Cu 1.291 2.236 0.000", "Cu 2.582 0.000 0.000", "Cu -1.291 -2.236 0.000", "Cu 1.291 -2.236 0.000", "Cu -2.582 0.000 0.000", "Cu -1.291 2.236 0.000", "Cu 1.294 0.747 -2.123", "Cu -1.294 -0.747 2.123", "Cu 1.294 -0.747 2.123", "Cu 0.000 -1.494 -2.123", "Cu 0.000 1.494 2.123", "Cu -1.294 0.747 -2.123", "Cu 2.518 1.454 2.073", "Cu -2.518 -1.454 -2.073", "Cu 0.000 -2.907 2.073", "Cu 2.518 -1.454 -2.073", "Cu -2.518 1.454 2.073", "Cu 0.000 2.907 -2.073", "Cu 3.793 2.190 0.000", "Cu 0.000 4.379 0.000", "Cu 3.793 -2.190 0.000", "Cu 2.544 -2.927 2.081", "Cu 1.263 -3.666 -2.081", "Cu -1.263 3.666 2.081", "Cu -2.544 2.927 -2.081", "Cu 1.264 0.730 4.160", "Cu -1.264 -0.730 -4.160", "Cu 0.000 -1.460 4.160", "Cu 1.264 -0.730 -4.160"]}, "run_times": ["r²SCAN relaxation of the perfect crystal, in the DFT code (1 atoms): 12 s on 8 vCPUs (AMD EPYC).", "r²SCAN relaxation of a fault, with single points of it and of the perfect crystal, in the DFT code, in which at least one calculation stopped for want of memory (16 atoms): 551 s on 16 vCPUs (AMD EPYC).", "a search of a guest's sites and forms on the learned potential PET-MAD (192 atoms): 59 s on 16 vCPUs (Intel Xeon).", "r²SCAN runs of the wide cell without a guest, in the DFT code, 2 runs (192 atoms): 82 to 359 s each on 16 vCPUs (AMD EPYC).", "r²SCAN relaxation and single point of a guest at one site, in the DFT code, 5 runs (192 atoms): 1,439 to 2,195 s each on 16 vCPUs (AMD EPYC).", "PBEsol search for the perfect crystal's volume, in the DFT code (1 atoms): 4 s on 8 vCPUs (AMD EPYC).", "PBEsol single points on r²SCAN's structures, in the DFT code, 3 runs (192 atoms): 585 to 1,262 s each on 16 vCPUs (AMD EPYC).", "RPBE search for the perfect crystal's volume, in the DFT code (1 atoms): 6 s on 8 vCPUs (AMD EPYC).", "RPBE single points on r²SCAN's structures, in the DFT code, 3 runs (192 atoms): 533 to 562 s each on 16 vCPUs (AMD EPYC)."]}